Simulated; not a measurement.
{"formula": "RbFeTe2", "space_group": "C2/c", "property": "refractive index and optical absorption", "method": {"name": "r²SCAN+rVV10 by independent particles, moved to HSE06's gap, without excitons, local fields, phonons or spin–orbit coupling", "program": "dft", "known_error": "We have no test on magnets, and in our tests on 54 other crystals with direct gaps over 1.2 eV, it missed the refractive index measured below the gap by 3% on average."}, "notes": ["In a magnet one shift for all transitions is crude, and those within an ion's own shell, which colour many such crystals, are missing. If p, d or f levels of Te form a band edge, spin–orbit coupling mixes them, which can brighten a weak or forbidden transition, though not one that parity forbids, and can shrink the spread between polarisations.", "Spin–orbit coupling, which is left out, narrows the band gap by an estimated 0.11 eV, and may move the onsets by as much.", "HSE06 can open a false gap in a magnetic chalcogenide, pnictide or intermetallic compound of V, Cr, Fe, Co or Ni that is really a metal, or make a real gap far too wide: in one of our tests three times the measured one.", "The onsets share the error of HSE06's gap. In our tests on 44 magnetic insulators of 3d metals, HSE06 missed the measured gap, mostly an edge of absorption, by 0.7 eV on average, and was usually too wide.", "Coordinates of k are in the reciprocal axes of the conventional cell.", "The remaining notes are on the crystal's structure and ground state.", "r²SCAN's large moments can open a gap in a chalcogenide or pnictide of Fe, Co or Ni that is really a metal, as FeSe is, though a real gap may also be over twice as wide.", "r²SCAN+rVV10 can choose the wrong magnetic order, or give one to a crystal that really has none."], "values": {"refractive_index_at_long_wavelengths": 2.78, "electronic_permittivity": 7.71, "refractive_index_at_589_nm": 3.45, "refractive_index_at_589_nm_by_polarisation": {"nearly perpendicular to the bc plane": 3.07, "at 3° from c": 3.74, "along b": 3.56}, "birefringence_at_long_wavelengths": 0.237, "birefringence_at_589_nm": 0.668, "abbe_number": null, "onset_of_direct_absorption_at_1_per_μm_eV": 1.55, "onset_above_band_gap_eV": 0.17, "onset_of_direct_absorption_at_10_per_μm_eV": 1.81, "direct_absorption_at_589_nm_per_μm": 36, "efficiency_of_an_ideal_solar_cell_0.5_μm_thick_by_direct_absorption_percent": 26.9}, "structure": {"cell": {"a": 7.811, "b": 12.753, "c": 6.098, "beta": 113.54}, "sites": [["Rb", "4e", 0, 0.1352, 0.25], ["Fe", "4e", 0, 0.5028, 0.25], ["Te", "8f", 0.2002, 0.3846, 0.1061]], "relaxed_in": "r²SCAN+rVV10", "starting_structure": "a guess, made by putting other elements into another crystal's structure, and relaxing or resizing it with learned potentials"}, "ground_state": {"method": "r²SCAN+rVV10", "program": "dft", "energy_above_hull_meV_per_atom": 0, "magnetic_order": "antiferromagnetic"}, "notes_on_the_results": {"notes": ["Every transition is moved up by 0.59 eV, which makes the least direct gap 1.54 eV, as in HSE06. The band gap in HSE06 is 1.37 eV, and without phonons nothing is absorbed between the two.", "The transition across r²SCAN+rVV10's least direct gap, at a point near k = (0.17, 0, −0.46), is weak: its Kane energy 2|p|²/m is 0.25 eV, as a mean over polarisations. No transition at that point up to 3.0 eV higher has a mean Kane energy of 1 eV.", "Some polarisation reaches 1 per μm at 1.54 eV, and at 1.67 eV all of them do, a spread of 0.13 eV. The first polarisation lies at 16° from a and the last at 35° from c, 86° apart.", "Up to 9 eV, the mean ε₂, smoothed by 0.1 eV, has peaks of 11 at 2.1 eV and 6.3 at 6.9 eV.", "Light of 589 nm lies above the direct gap, so the index there is the real part of a complex one, which we haven't tested and which can change fast with the wavelength. The mean index doesn't rise from 656 nm to 486, where it is 4.01 and 2.45, so it has no Abbe number.", "Sunlight (AM1.5G) offers 33.9 mA/cm² above the band gap of 1.37 eV, of which a film 500 nm thick on a mirror, with no reflection at its front, absorbs 27.3 by direct transitions. With only the radiative loss of a perfect absorber with that gap, a film's efficiency would be 26.9%."]}, "run_times": {"this_property": ["HSE06 single point with band energies (8 atoms, 24 k-points, bands at 6 k-points, spin-polarised): 79 s on 16 vCPUs (Intel Xeon).", "r²SCAN+rVV10 single point with independent-particle optics (8 atoms, 150 k-points, 115 bands, k·p interpolation between the k-points, spin-polarised): 44 s on 16 vCPUs (AMD EPYC).", "r²SCAN+rVV10 single point with independent-particle optics (8 atoms, 150 k-points, 1 k-point for the optics, 24 empty bands, spin-polarised): 69 s on 16 vCPUs (Intel Xeon).", "Together these used 51 vCPU-minutes."]}}